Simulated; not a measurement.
{"formula": "C9H6CoN6O2", "space_group": "C2/m", "property": "surface energy and band edges", "of": {"face": "(1 0 0)", "termination": "N, with N at 1.10 Å beneath it as cut"}, "method": {"name": "r²SCAN+rVV10 on a slab, with HSE06 for the band edges that are marked so", "program": "dft", "known_error": "Magnets with a gap are untested, and on ten faces of other crystals ionisation energies were on average 0.8 eV too low in r²SCAN and 0.4 eV off in HSE06, and up to 1.7 and 1.1 too low."}, "notes": ["The slab was started in the crystal's magnetic order, and no other was tried at the face.", "Layers, chains or molecules can stay where the learned potential left them, with forces under the limit, so the outer atoms' moves are unsure.", "The moments are sizes, for each element's outermost atoms, however deep those lie. Each is within a sphere whose radius is about 0.4 of its atom's shortest bond, so a change in that bond at the face changes the value by that alone.", "The cut isn't flat, but goes round some atoms.", "The cut breaks no bond between nearest neighbours.", "The slab's atoms weren't shaken in DFT, so any distortion that orders the orbitals at the face may have been missed. In our tests with a U on six faces whose ions have a choice of orbitals, shaking lowered two surface energies, by 12 and 23%.", "The slab is bare and stoichiometric. A learned potential (PET-OMat) chose its cut and starting positions, from which r²SCAN+rVV10 relaxed it, with its middle held. A reconstruction may have been missed.", "The remaining notes are on the crystal's structure and ground state.", "r²SCAN makes azides too stable beside N₂. So an azide can seem stable though the real one would release energy by giving off N₂.", "Without a U, the gap in r²SCAN+rVV10 of a compound with moments on an open d shell can be several times too narrow.", "r²SCAN+rVV10 can choose the wrong magnetic order, or give one to a crystal that really has none."], "caution": "Some of these results are doubtful; see the notes after them.", "structure": {"cell": {"a": 14.228, "b": 7.04, "c": 11.25, "beta": 117.32}, "sites": [["Co", "4e", 0.25, 0.25, 0], ["C", "4i", 0.1247, 0, 0.3659], ["C", "4i", 0.1312, 0, 0.6169], ["C", "4i", 0.1443, 0, 0.7567], ["C", "8j", 0.1238, 0.1719, 0.4267], ["C", "8j", 0.1272, 0.1705, 0.5517], ["C", "8j", 0.1454, 0.1535, 0.1788], ["O", "8j", 0.151, 0.1596, 0.811], ["N", "4i", 0.1324, 0, 0.244], ["N", "4i", 0.3393, 0, 0.0259], ["N", "4i", 0.4301, 0, 0.1082], ["N", "4i", 0.4827, 0, 0.8114], ["N", "8j", 0.1646, 0.0976, 0.0814], ["H", "8j", 0.12, 0.3055, 0.3773], ["H", "8j", 0.1272, 0.3027, 0.6012], ["H", "8j", 0.1389, 0.2993, 0.2028]], "relaxed_in": "r²SCAN+rVV10", "starting_structure": "a measured one from the Crystallography Open Database", "slab": {"atoms": 144, "thickness_A": 19.0, "surface_cell": {"a": 7.04, "b": 11.25, "gamma": 90.0}}}, "values": {"surface_energy_J_per_m2": 0.18, "cleavage_energy_meV_per_A2": 22.6, "ionisation_energy_eV": 5.25, "electron_affinity_eV": 3.75, "ionisation_energy_hse06_eV": 6.26, "electron_affinity_hse06_eV": 3.14, "gap_at_face_eV": 1.5, "tensile_surface_stress_averaged_over_directions_N_per_m": 0.0, "outer_atoms_move_out_from_slab_middle_A": {"N": -0.23}, "moment_within_spheres_of_topmost_atoms_μB": {"Co": 2.5}, "their_moment_within_spheres_in_the_crystal_μB": {"Co": 2.51}}, "ground_state": {"method": "r²SCAN+rVV10", "program": "dft", "energy_above_hull_meV_per_atom": 270, "magnetic_order": "ferromagnetic", "kind_of_order_is_decided_in_this_method": false}, "notes_on_the_results": {"notes": ["Relaxing moves N atoms by up to 1.9 Å, so the values are of a face that has rearranged, and may no longer end as it was cut.", "The remaining notes are on the crystal's structure and ground state.", "The magnetic order is undecided, since the lowest states are too close to rank with confidence."]}, "run_times": {"this_property": ["The learned potential PET-OMat, first guess at the structure, which DFT may not use (48 atoms): 19 s on 4 vCPUs (Intel Xeon).", "The learned potential PET-OMat, screening and relaxations of candidate slabs, 5 runs: from 9 s (at most 96 atoms) to 17 min (at most 200 atoms, 9 faces) on 16 vCPUs, summing to 36 min.", "r²SCAN+rVV10 relaxation in a fixed cell, 5 runs (spin-polarised, cell with vacuum): from 2.1 min (96 atoms, 6 k-points, 16 steps) to 4.6 min (240 atoms, 3 k-points, 10 steps) on 16 vCPUs (AMD EPYC), summing to 15 min.", "r²SCAN+rVV10 single point, 10 runs (spin-polarised): from 12 s (48 atoms, 24 k-points) to 3.8 min (240 atoms, 3 k-points, cell with vacuum) on 16 vCPUs, summing to 12 min.", "r²SCAN+rVV10 single point with band energies, 3 runs (spin-polarised): from 10 s (48 atoms, 15 k-points, bands at 1 k-point) to 4.9 min (240 atoms, 3 k-points, bands at 9 k-points, cell with vacuum) on 16 vCPUs (AMD EPYC), summing to 7.1 min.", "HSE06 single point with band energies (48 atoms, 15 k-points, bands at 2 k-points, spin-polarised): 83 s on 16 vCPUs (AMD EPYC).", "HSE06 single point, 2 runs (spin-polarised, cell with vacuum): 2.6 min (96 atoms, 4 k-points) and 4.8 min (144 atoms, 2 k-points) on 16 vCPUs (AMD EPYC).", "Together these used 21 vCPU-hours.", "These runs were for 3 cuts of its faces together."]}}